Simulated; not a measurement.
{"defect": "a dangling bond on N, backed by three Ga", "passivant": "H", "place": "1.2 Å into the Al₀.₂₅Ga₀.₇₅N from interface 2, the N face, (000-1), of Al₀.₂₅Ga₀.₇₅N under Al₂O₃", "stack": "Al₂O₃ on Al₀.₂₅Ga₀.₇₅N(0001)", "series": ["one dangling bond's passivants (at H166, a dangling bond on N, backed by three Ga) in a stack of Al₂O₃ on Al₀.₂₅Ga₀.₇₅N(0001), by the passivant", "H on the dangling bonds in a stack of Al₂O₃ on Al₀.₂₅Ga₀.₇₅N(0001)", "H, at the dangling bond that H166 leaves in a stack of Al₂O₃ on Al₀.₂₅Ga₀.₇₅N(0001), and in stacks of the same bonding, by the channel's share of Al"], "model": "The clean cell has 285 atoms and is 11.5 × 11.5 Å in the plane. It repeats 13 Å of Al₀.₂₅Ga₀.₇₅N and 11 Å of amorphous Al₂O₃, with no vacuum. The cell is a periodic stack of 13 Å of Al₀.₂₅Ga₀.₇₅N(0001), at GaN's r²SCAN lattice in the plane, and 11 Å of amorphous Al₂O₃, of about 3.2 g/cm³. The alloy's Al atoms lie at random, while its band edges are those of an ordered crystal. The channel's two faces have 12 N–Al, 10 Ga–O, 4 Al–O, 3 N–H and 1 Ga–H bonds. The film has just enough oxygen to close every shell. The learned potentials NEP89 and PET-MAD melted the film and cooled it over about 110 ps, with restraints that kept the faces' chosen bonds, the layers and a small dipole, and hindered its crystallising. It was chosen from several such quenches for a clean gap and a weak field in the channel, in r²SCAN, as Al₂O₃ on GaN(0001), whose elements were then changed. r²SCAN made and undid 24 defects in it, to let it settle, and relaxed its atoms and its period. A real interface has many local structures, and this is only one model. The disorder of so small a cell leaves a built-in field of about 0.6 V/nm in the film, in HSE06, which shifts its levels with depth. The Al₂O₃ has partly ordered, following the crystal, with its O in five planes, so it is no true glass, though its band edges are taken as the glass's.", "method": "Plane-wave PAW DFT in our DFT code, with waves that fade out about a cutoff of 510 eV and end at 561, the one k-point (¼, ¼, ¼) and 0.01 eV of Gaussian smearing. The meta-GGA r²SCAN and the screened hybrid HSE06 each relaxed all the atoms, at a fixed lattice. The learned potential PET-MAD, which knows no charge, relaxed 11 starts of the bare defect and 13 with the passivant, and proposed their forms. Rough neutral single points, and then the relaxed states' orbitals, suggested which charges could be stable with the Fermi level between about -1.0 and 4.4 eV on HSE06's scale below. No charge past ±4 was tried, nor past ±2 in a cell that differs from the clean one only by an O atom or an added H. r²SCAN relaxed the likeliest forms, and any that were built by rule, with the charge +4, +3, +2, +1, 0 or −1 when bare and 0 with the passivant. In each charge that the passivated one held, it also relaxed any new form among the lowest two that another learned potential found from those forms and 32 or more distortions. HSE06 relaxed the lowest of them, and further starts. Each charge's lowest state was then solved again with a free spin and a search for lower electronic states. A charge counts only if it stays at the defect, and its periodic images are removed by this study's own solution of Komsa and Pasquarello's model for layered dielectrics. The single points are only of the charges that HSE06 holds. So small a cell can't show a shallow level. A layer's band edges are calculated apart, in the same functional on a k-mesh, and lined up by the potential at its inner atoms. They are the bulk material's, and lack a thin layer's confinement, though a monolayer's are those of the lone sheet. A crystal's have r²SCAN's shift from spin–orbit coupling, which nothing else has, and a glass's lie in the tails of its bands. No energy has vibrations or temperature.", "known_errors": "Against 10 measured activation energies of H₂'s reaction with dangling bonds and of the H's loss, with zero-point terms, HSE06 was 0.35 eV off on average (16% of their size). That missed our marks, but beat predicting no change between like cases. The others' mean misses were: HISS 0.36 eV (17%), r²SCAN 0.39 eV (18%). At the Si and Ge of a channel, its barriers counted from H₂ in the gas were on average 0.33 eV too low (21%), and its energies to free an H atom 0.48 eV too high (18%). Some of the measured barriers count from H₂ dissolved in the oxide, which could move that first error by 0.1 eV (6%) either way. Those are all in Si, SiGe, SiC or SiO₂, and no other material's, passivant's or step's energy was checked. r²SCAN's anharmonic X–H stretches were on average 2.6% from 12 measured ones, some of them on free surfaces. That failed our check, as it did no better between like cases than predicting no change. Against 10 measured levels of dangling bonds at Si and SiC under SiO₂, HSE06 was 0.58 eV off on average (28% of the gap). That failed our check, as it did no better between like cases than predicting no change. On Si its +1/0 levels were on average 0.31 eV too low (28%), and its 0/−1 levels 0.13 eV too high (12%). On SiC those of a C adatom over a second-layer C, which may not be the measured centre, were 2.01 eV too high (62%). On the hollow site, which was tried afterwards, its +1/0 level was 0.43 eV too low (13%), and its 0/−1 level 0.92 eV too high (28%). Against 46 measured levels of main-group defects in bulk crystals, placed in the middle of such stacks' channels, HSE06 gave a value for 43, and was 0.13 eV off on average (7% of the gap). That missed our marks, but beat predicting no change between like cases. Against 24 measured levels of transition metals placed likewise, HSE06 was 0.18 eV off on average (13% of the gap). That passed our check. Against 9 measured levels in insulators, which are less surely assigned, HSE06 gave a value for 7, and was 0.54 eV off on average (8% of the insulator's calculated gap), mostly too low. That missed our marks, but beat predicting no change between like cases. Against 36 measured valence offsets at insulators, HSE06 was 0.73 eV off on average (36% of their size), mostly too low. That missed our marks, but beat predicting no change between like cases. HSE06's isotropic hyperfine couplings were a median of 22% from 9 measured ones. That missed our marks, but beat predicting no change between like cases. This stack's HSE06 barrier for holes from Al₀.₂₅Ga₀.₇₅N into amorphous Al₂O₃, at its (0001) face, is 0.77 eV (77%) under the median of 2 laboratories' measurements. This stack's HSE06 barrier for electrons from Al₀.₂₅Ga₀.₇₅N into amorphous Al₂O₃, at its (0001) face, is 0.64 eV (30%) under one laboratory's measurement. A 4×4 k-mesh moved r²SCAN's formation energies of seven defects by up to 0.03 eV (about 1%) in a stack on Si that is 12 Å wide, and a Si vacancy's by 0.18 eV (about 5%) in one of 11 Å. The search for forms had one round unless the method says two, and it can miss a lower one, above all in a glass. After one round, a harder search put some charge over 0.1 eV lower in r²SCAN in 18 of 70 random defects, by 0.55 eV on average (19% of those formation energies) and up to 1.3. After two, a third round did so in 8 of 50 others, by 0.47 eV on average (23% of those formation energies) and up to 1.0. A state with fewer than two unpaired electrons had our DFT code's light search for lower electronic states, and its standard one lowered none of 180 such states. In 139 defects, VASP's r²SCAN levels on the same structures differed by 0.02 eV on average (0.8% of the first layer's HSE06 gap). In 73 cases drawn at random, a wider search from another seed found a passivated form over 0.1 eV lower in r²SCAN for 21, by up to 3.44 eV (74% of its binding energy). In 69 cases, VASP's r²SCAN binding energy on the same structures differed by 0.03 eV on average (0.5%).", "notes": ["The passivated site is the clean stack's own, which was built round this H.", "In each charge the search preferred forms in which the passivant stays as a cap on that atom. One with other bonds can be lower.", "The lone interstitial: In HSE06's charge +1 it brings the new bonds Ga46–H286 and N61–H286. In HSE06's charge −1 it brings the new bonds Al47–H286, Ga48–H286 and Ga52–H286.", "With the passivant: No other charge was run, as no form had an orbital at the defect that could take one in that range. This cell can't show a shallow level."], "conventions": "Edges, levels and orbitals count from each functional's own valence edge of Al₀.₂₅Ga₀.₇₅N, where that layer comes nearest to the bare defect, though a lone interstitial inside that layer counts from the edge at its own place. A built-in field makes that edge vary with depth, which moves any energy that changes the charge. A binding energy is what it takes to remove the passivant, and a reaction energy is negative where passivation gives energy off. An energy at an edge or at mid-gap has the Fermi level there in Al₀.₂₅Ga₀.₇₅N, and each defect in its lowest held charge. Atoms keep their numbers in the clean stack, added ones follow those, and z runs across the layers. Each near atom is at its periodic image nearest the defect, so a bond may cross the cell's edge. An IAO charge is an atom's charge in our DFT code's intrinsic atomic orbitals.", "band_edges_eV": {"HSE06": {"Al₀.₂₅Ga₀.₇₅N": {"valence": 0.0, "conduction": 3.71}, "amorphous Al₂O₃": {"valence": -1.03, "conduction": 4.41}}, "HISS": {"Al₀.₂₅Ga₀.₇₅N": {"valence": 0.0, "conduction": 4.6}, "amorphous Al₂O₃": {"valence": -1.26, "conduction": 5.24}}, "TASK": {"Al₀.₂₅Ga₀.₇₅N": {"valence": 0.0, "conduction": 3.67}, "amorphous Al₂O₃": {"valence": -0.84, "conduction": 5.27}}, "r²SCAN": {"Al₀.₂₅Ga₀.₇₅N": {"valence": 0.0, "conduction": 2.89}, "amorphous Al₂O₃": {"valence": -0.76, "conduction": 3.61}}, "G₀W₀ from HSE06, in the bulk crystal, on HSE06's scale, with no like correction to the defect's levels": {"known_error": "G₀W₀'s edges aren't shown to be better than the hybrids'. It has no vertex terms or vibrations, its gap of Si is 1.41 eV, or 26% over the 1.12 measured at room temperature, and a start from r²SCAN made seven crystals' gaps 6 to 15% narrower.", "Al₀.₂₅Ga₀.₇₅N": {"valence": -0.83, "conduction": 3.65}}}, "binding_energy_eV": {"against a free H atom": {"with both in charge 0": {"HSE06": 4.82, "HISS": 4.83, "r²SCAN": 4.77}, "at the valence edge": {"HSE06": 4.82, "HISS": 4.83, "r²SCAN": 4.77}, "at mid-gap": {"HSE06": 4.49, "HISS": 4.52, "r²SCAN": 4.31}, "at the conduction edge": {"HSE06": 2.63, "HISS": 2.22, "r²SCAN": 2.87}}, "against interstitial H, as found at one place 5.0 Å into the Al₀.₂₅Ga₀.₇₅N": {"at the valence edge, where HSE06 gives that the charge +1": {"HSE06": 1.77, "r²SCAN": 2.25}, "at mid-gap, where HSE06 gives that the charge +1": {"HSE06": 3.3, "r²SCAN": 3.24}, "at the conduction edge, where HSE06 gives that the charge −1": {"HSE06": 1.66, "r²SCAN": 2.05}}}, "reaction_energy_at_mid-gap_eV": {"exchanging atoms with H₂ molecules": {"HSE06": -2.22, "HISS": -2.26, "r²SCAN": -1.98}}, "effect on the gap of Al₀.₂₅Ga₀.₇₅N": {"bare, it has a deep level in the gap; with the passivant, it is neutral across the gap": ["HSE06", "HISS", "r²SCAN"]}, "lowest_held_charges_as_the_Fermi_level_rises_through_that_gap": {"bare": {"HSE06": ["0", "−1"], "HISS": ["0", "−1"], "TASK": ["0", "−1"], "r²SCAN": ["0", "−1"]}, "passivated": {"HSE06": ["0"], "HISS": ["0"], "r²SCAN": ["0"]}}, "charge_transition_levels_eV": {"bare": {"0/−1": {"HSE06": 1.53, "HISS": 1.99, "TASK": 0.96, "r²SCAN": 0.99}}, "passivated": "No deep level was found."}, "agreement_of_the_functionals": {"spread_of_the_binding_energy_at_mid-gap": "0.21 eV, or 5% of HSE06's binding energy", "all_give_the_reaction_with_the_elements_one_sign": true, "all_give_one_effect_on_the_gap": true}, "bare_at_mid-gap_in_HSE06": [{"charge": "−1", "net_spin_moment_mu_B": 0, "atoms": [{"atom": "N1", "bonds_angstrom": {"Ga16": 1.864, "Ga17": 1.866, "Ga28": 1.875}, "bond_angles_degrees": [112.2, 113.4, 114.5], "iao_charge": -0.91, "iao_charge_in_the_clean_stack": -0.82}], "largest_move_of_a_host_atom_angstrom": {"within 5 Å": 0.09, "beyond": 0.05}, "localised_orbitals": [{"eV": 0.99, "spin": "both", "filling": 1.0, "share_on_the_near_atoms": 0.91, "largest_shares": {"N1": 0.64}}], "included_correction_for_periodic_images_eV": 0.11}], "passivated_in_HSE06": [{"charge": "0", "net_spin_moment_mu_B": 0, "atoms": [{"atom": "N1", "bonds_angstrom": {"H166": 1.019, "Ga16": 1.96, "Ga17": 1.963, "Ga28": 1.975}, "bond_angles_degrees": [106.1, 106.7, 106.7, 111.1, 112.4, 113.4], "iao_charge": -0.82, "iao_charge_in_the_clean_stack": -0.82}, {"atom": "H166", "bonds_angstrom": {"N1": 1.019}, "iao_charge": 0.3, "iao_charge_in_the_clean_stack": 0.3}], "distances_across_the_defect_angstrom": {"N1–H166": 1.02}, "largest_move_of_a_host_atom_angstrom": {"within 5 Å": 0.0, "beyond": 0.0}, "included_correction_for_periodic_images_eV": 0.0, "near_atoms_angstrom": {"N1": [0.0, 0.01, 0.51], "H166": [0.0, -0.01, -0.51], "Ga17": [1.83, 0.51, 1.03], "Ga16": [-0.43, -1.8, 1.11], "Ga28": [-1.36, 1.33, 1.06], "O210": [-2.21, -0.69, -1.92], "O190": [0.53, 2.31, -1.99], "O254": [1.57, -1.57, -2.19], "N5": [0.89, -3.05, 0.37], "N3": [2.18, 2.33, 0.42], "N10": [-3.11, 0.73, 0.46], "N15": [-2.28, -2.22, 0.63], "N2": [3.14, -0.79, 0.32], "N13": [-0.88, 3.12, 0.42], "Al259": [-2.31, -2.3, -1.19], "N43": [-1.32, 1.3, 3.01], "N32": [1.8, 0.5, 3.01], "N31": [-0.44, -1.77, 3.06], "Ga46": [0.01, 0.03, 3.66]}}], "hydrogen's_vibrations_in_r²SCAN": {"charge": "0", "stretches_with_only_that_bond's_atoms_moving_per_cm": [{"bond": "N1–H166", "length_angstrom": 1.022, "with_H": {"harmonic": 3418, "anharmonic_fundamental": 3270}, "with_D": {"harmonic": 2498, "anharmonic_fundamental": 2418}}], "harmonic_modes_of_its_H_with_all_other_atoms_held_per_cm": [933, 948, 3311], "their_zero_point_energy_eV": {"H": 0.322, "D": 0.228}}, "run_times": ["r²SCAN relaxation in our DFT code, 36 runs (284 to 286 atoms): 55 to 887 s each on 16 vCPUs (AMD EPYC, Intel Xeon).", "search of the defect's forms with the learned potential PET-MAD, 4 runs (284 to 286 atoms): 152 to 440 s each on 16 vCPUs (AMD EPYC, Intel Xeon).", "r²SCAN single point with a search for lower states in our DFT code, 9 runs (284 to 286 atoms): 111 to 1,174 s each on 16 vCPUs (AMD EPYC, Intel Xeon).", "r²SCAN rough single points on the proposed forms in our DFT code, 10 runs (284 to 286 atoms): 46 to 200 s each on 16 vCPUs (AMD EPYC, Intel Xeon, Intel Xeon 6975P-C).", "HSE06 relaxation in our DFT code, 6 runs (285 to 286 atoms): 204 to 664 s each on 16 vCPUs (AMD EPYC, Intel Xeon).", "HSE06 single point with a search for lower states in our DFT code, 4 runs (284 to 285 atoms): 36 to 51 s each on one H200.", "HSE06 relaxation in our DFT code, 3 runs (284 atoms): 18 to 29 s each on one H200.", "HISS single point with a search for lower states in our DFT code, 3 runs (284 to 285 atoms): 59 to 69 s each on one H200.", "TASK single point with a search for lower states in our DFT code, 3 runs (284 to 285 atoms): 141 to 321 s each on 16 vCPUs (AMD EPYC, Intel Xeon).", "relaxations with a learned potential, and not DFT, 7 runs (285 to 286 atoms): 5 to 12 s each on one shared H100.", "HSE06 single point with a search for lower states in our DFT code, 3 runs (285 to 286 atoms): 797 to 2,743 s each on 32 vCPUs (AMD EPYC, Intel Xeon).", "HISS single point with a search for lower states in our DFT code (285 atoms): 1,992 s on 32 vCPUs (Intel Xeon).", "r²SCAN displacements of hydrogen in our DFT code (285 atoms): 737 s on 16 vCPUs (Intel Xeon).", "HSE06 relaxation in our DFT code, 2 runs (286 atoms): 295 to 306 s each on 32 vCPUs (AMD EPYC).", "HSE06 single point with a search for lower states in our DFT code (286 atoms): 36 s on one H100."]}